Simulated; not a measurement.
{"formula": "RaNi3V2O8(OH)2", "space_group": "R-3m", "property": "relaxed structure and formation energy", "method": {"name": "r²SCAN+U (U = 2.4 eV on Ni and 1 eV on V)", "program": "dft", "known_error": "On oxides and halides with a U in our tests, it missed measured formation enthalpies by 0.03 eV per atom and volumes by 1% on average."}, "notes": ["DFT took every step of the relaxation. No distortion of lower symmetry was looked for, except any that an order of spins or orbitals brings, so the crystal may be unstable against one.", "The values with spin–orbit coupling rest on a further run, with no atom moved and the spins started along c. All the others leave it out.", "The hull is built from a list of measured and predicted phases of these elements, in the same method. Most of those were relaxed by a learned potential and then loosely by DFT, which in a few left the potential's cell as it was.", "The energies of the metals with a U, and of O₂, F₂ and Cl₂, each have a shift that is fitted to measured formation enthalpies.", "A label such as O1 counts that element's sites, in the structure's order.", "The formation energy is relative to bcc Ra, Ni's fitted energy, V's fitted energy, O₂'s fitted energy and H₂ molecules.", "Nearly all the compounds of Ra from which the hull is built are copies of like elements' compounds, so a missing competing phase is likelier than usual.", "Radium has no stable isotope, so this crystal is radioactive.", "Its gap is called direct or indirect in the zone of the magnetic cell, which is twice as large as the crystal's primitive cell and folds its bands.", "In our tests on oxides of divalent Mn or Ni, the gap in r²SCAN with a U was mostly too narrow, by up to 1.8 eV.", "r²SCAN+U can choose the wrong magnetic order, or give one to a crystal that really has none."], "structure": {"cell": {"a": 5.882, "c": 21.195}, "sites": [["Ra", "3a", 0, 0, 0], ["Ni", "9d", 0.5, 0, 0.5], ["V", "6c", 0, 0, 0.4167], ["O", "6c", 0, 0, 0.2126], ["O", "6c", 0, 0, 0.3381], ["O", "18h", 0.1625, 0.8375, 0.5578], ["H", "6c", 0, 0, 0.2589]], "relaxed_in": "r²SCAN+U (U = 2.4 eV on Ni and 1 eV on V)", "before_relaxation": {"source": "a guess, made by putting other elements into another crystal's structure, with its cell estimated from like compounds, by learned potentials and a fit to DFT's volumes", "space_group": "C2/m", "cell": {"a": 10.199, "b": 5.882, "c": 7.792, "beta": 116.04}, "sites": [["Ra", "2a", 0, 0, 0], ["Ni", "2c", 0, 0, 0.5], ["Ni", "4f", 0.25, 0.25, 0.5], ["V", "4i", 0.4172, 0, 0.245], ["O", "4i", 0.2126, 0, 0.6347], ["O", "4i", 0.276, 0, 0.315], ["O", "4i", 0.3451, 0, 0.004], ["O", "8j", 0.0237, 0.2535, 0.3241], ["H", "4i", 0.2658, 0, 0.7767]]}}, "values": {"formation_energy_eV_per_atom": -2.006, "energy_above_hull_meV_per_atom": 0, "band_gap_eV": 2.79, "gap_is_direct": false, "least_direct_gap_eV": 2.81, "density_g_per_cm3": 5.22, "volume_Å3_per_atom": 11.76, "magnetic_order": "antiferromagnetic", "kind_of_order_is_decided_in_this_method": true, "net_moment_μB_per_formula_unit": 0.0, "formation_energy_with_spin_orbit_eV_per_atom": -2.005, "band_gap_with_spin_orbit_eV": 2.79, "dimensions_of_bonding": 3, "is_polar": false, "nearest_neighbours_Å": {"O–H": 0.98, "V–O": 1.67, "Ni–O": 1.96, "Ra–O": 2.89}, "neighbours": {"Ra": "12 O (6 at 2.89 and 6 at 3.40 Å)", "Ni": "6 O (2 at 1.96 and 4 at 2.11 Å) [NiO₆ octahedron]", "V": "4 O (1 at 1.67 and 3 at 1.74 Å) [VO₄ tetrahedron]", "O1": "1 H at 0.98 Å and 3 Ni at 1.96 Å", "O2": "1 V at 1.67 Å and 3 Ra at 3.40 Å", "O3": "1 V at 1.74 Å, 2 Ni at 2.11 Å and 1 Ra at 2.89 Å", "H": "1 O at 0.98 Å, facing 1 O at 1.68 Å (O–H···O 180°)"}, "shortest_distances_of_other_pairs_Å": {"Ni–Ni": 2.94, "Ni–V": 3.43, "V–V": 3.53, "Ra–V": 3.83, "Ra–Ni": 3.92}, "lowest_mixture_of_other_formulas": [{"formula": "Ni5V2O8(OH)4", "space_group": "C2/m", "share_of_atoms": 0.639, "formation_energy_eV_per_atom": -1.607, "structure_is_by_analogy": true}, {"formula": "RaNi2V2O8", "space_group": "R-3", "share_of_atoms": 0.181, "formation_energy_eV_per_atom": -2.295, "structure_is_by_analogy": true}, {"formula": "Ra3V2O8", "space_group": "R-3m", "share_of_atoms": 0.181, "formation_energy_eV_per_atom": -3.009, "structure_is_by_analogy": true}], "energy_above_that_mixture_meV_per_atom": -22}, "notes_on_the_results": {"notes": ["The crystal's relaxation began in space group C2/m with 18 atoms in the primitive cell, and ended within 0.03 Å of the higher symmetry of space group R-3m.", "Through its 12 O, Ra shares edges with 6 Ra, 6 Ni and 6 V. Through its 6 O, Ni shares edges with 2 Ra and 4 Ni, and corners with 4 V. Through its 4 O, V shares edges with 3 Ra, and corners with 6 Ni.", "No other structure of this formula was found to lie lower.", "Occupations of the d shells' natural orbitals, out of 1 for each spin, with U = 2.4 eV on Ni and 1 eV on V: Ni, majority 1.00 × 3, 0.99 × 2 and minority 1.00 × 2, 0.99, 0.16, 0.12; V, majority 0.36, 0.35 × 2, 0.30, 0.29 and minority 0.36, 0.35, 0.34, 0.29, 0.27."]}, "run_times": {"relaxation_and_ground_state": ["r²SCAN+U single point, 6 runs: from 16 s (18 atoms, 50 k-points, light settings) to 66 s (18 atoms, 48 k-points, spin-polarised) on 4 vCPUs (Intel Xeon), summing to 4.0 min.", "r²SCAN+U single point, 6 runs (spin-polarised): from 22 s (18 atoms, 200 k-points) to 2.3 min (36 atoms, 100 k-points) on 16 vCPUs (Intel Xeon), summing to 6.4 min.", "r²SCAN+U relaxation, 3 runs (spin-polarised): from 2.3 min (18 atoms, 48 k-points, 11 steps) to 4.1 min (36 atoms, 24 k-points, 7 steps) on 16 vCPUs (Intel Xeon), summing to 9.2 min.", "r²SCAN+U single point with band energies, 3 runs (36 atoms, spin-polarised): from 63 s (18 k-points, bands at 12 k-points) to 4.8 min (100 k-points, bands at 36 k-points) on 16 vCPUs (Intel Xeon), summing to 10 min.", "r²SCAN+U+SOC single point with band energies (36 atoms, 18 k-points, bands at 12 k-points): 13 min on 16 vCPUs (Intel Xeon).", "Together these used 11 vCPU-hours."]}}